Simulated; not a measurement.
{"title": "GaCl₃(g) → GaCl₂* + Cl*, at two neighbouring rebonded atoms at a step's foot (bare Si and bare Si) on otherwise H-covered Si(001)-2×1 with rebonded SB steps", "sort": "dissociative adsorption", "process": "epitaxy on Si from the vapour, or its doping, pretreatment or contamination", "equation": "GaCl₃(g) → GaCl₂* + Cl*", "surface": "H-covered Si(001)-2×1 with rebonded SB steps: a strip of the top layer, three dimers long, that repeats every eight surface spacings. The steps cross its dimer rows, and the lower terrace's first atoms are bonded to their edges. Each dangling bond bears H, except at the reacting site. The site is two neighbouring rebonded atoms at a step's foot (Si and Si), which are bare. What it costs to uncover a site isn't counted. In the equation, * marks a group on the surface.", "molecules": ["gallium trichloride"], "series": [{"series": "dissociative adsorption, as the face changes (reaction: GaCl₃(g) → GaCl₂* + Cl*; crystal: Si; cover of the other sites: H)", "what_changes": "the face", "here": "(001)-2×1 with rebonded SB steps, at two neighbouring rebonded atoms at a step's foot (bare Si and bare Si)"}, {"series": "dissociative adsorption, as the reaction changes (crystal: Si; face: (001)-2×1 with rebonded SB steps; cover of the other sites: H; at two neighbouring rebonded atoms at a step's foot (bare Si and bare Si))", "what_changes": "the reaction", "here": "GaCl₃(g) → GaCl₂* + Cl*"}, {"series": "dissociative adsorption, as the site changes (reaction: GaCl₃(g) → GaCl₂* + Cl*; crystal: Si; face: (001)-2×1 with rebonded SB steps; cover of the other sites: H)", "what_changes": "the site", "here": "at two neighbouring rebonded atoms at a step's foot (bare Si and bare Si)"}], "method": {"slab": "The slab has 7 atomic layers, and was built at the bulk's r²SCAN+rVV10 lattice constants. Its lowest two layers are held, as is the underside's ending of H. The top's reconstruction and cover were chosen, and weren't tested against others. For this record DFT relaxed all but the 128 held atoms of the slab's 294 (Si₂₀₄H₉₀), in a periodic cell of 15.37 by 30.75 Å at 90° (4.73 nm²) that is 25 Å high.", "dft": "Plane-wave PAW DFT in our DFT code, with a cutoff of 510 eV (around which the plane waves fade out), the single k-point (0.25, 0.25), Gaussian smearing of 0.02 eV and a dipole correction. Each gas is one molecule in a box, at the same cutoff. Structures were converged on r²SCAN+rVV10's own forces, to 0.03 eV/Å unless a doubt says otherwise, by our optimiser, in which a learned potential only chooses the next point. Each energy is then a single point with a search for lower electronic states, magnetic ones included. The values in HSE06-D3(BJ), rev-vdW-DF2, RPBE and ωB97M-V are such single points on r²SCAN+rVV10's structures, and not those methods' own minima or saddles. RPBE has no dispersion term, so can put a state that dispersion binds, as it does a large adsorbed molecule, far too high.", "search": "Paths were searched with the potential PET-MAD (PET-MAD-S 1.6, learned from r²SCAN without spin), with D3(BJ) added. From 2 choices of reacting atoms it relaxed 80 poses with the bonds half made, tried to climb from 9 of them to saddles, and drove the bonds from 10 other starts, and found 10 paths, repeats included. One of the lowest paths was then tried in DFT. A lower path, or another reaction altogether, may exist. Any barrier between the gas and the path's start wasn't searched for in DFT.", "zero_point_terms": "They are harmonic, from the vibrations of 11 atoms at and around the reacting bonds, with all the others held. Each is for r²SCAN+rVV10's own states, and needn't suit a method whose value is between others."}, "known_errors": ["This sort of step missed our check against measurements. Against 3 measured activation energies of hydrides' and HCl's sticking on Si(001) and Ge(001), with zero-point terms added and the lowest of our mechanisms for each, r²SCAN+rVV10 was off by 0.33 eV on average (98% of their mean size), and too low in each. On the same structures the error was 0.26 eV (77%) in HSE06-D3(BJ), 0.21 eV (62%) in rev-vdW-DF2, 0.19 eV (57%) in RPBE. An apparent activation energy of sticking is only a rough measure of the saddle's energy from the gas.", "In 94 random steps of this kind, a second search with two to four times the tries found a path more than 0.1 eV lower, or one with no barrier, in 6, where barriers averaged 1.0 eV. Six slower ones hadn't ended, and neither search can find a mechanism that wasn't among its routes.", "On our structures, mostly of non-metals, VASP's single points repeated 133 of r²SCAN+rVV10's barriers to 0.008 eV on average (1% of their mean size), and 159 reaction energies to 0.012 eV (1%). A finer k-mesh moved such values by under 0.01 eV on average (under 1%), and by 0.17 eV at most.", "Energies are electronic ones, extrapolated to no smearing, with no zero-point, thermal or entropy terms and no spin–orbit coupling. They hold for this slab and coverage, and the slab's size wasn't varied for this case."], "reacting_bonds": {"site_and_mechanism": "GaCl₂ goes to a surface Si atom and Cl to the other", "bonds_to_form": ["Ga295–Si24", "Cl296–Si23"], "bonds_to_break": ["Ga295–Cl296"]}, "outcome": "No barrier was found along this path. DFT followed it downhill to the reacted state. It starts 0.00 eV above the reactants apart, with the gas's nearest atom 4.0 Å from one of the surface's.", "values": [{"quantity": "barrier from the path's start to its end", "definition": "No saddle was found, in r²SCAN+rVV10. The other methods didn't test that.", "eV": {"r²SCAN+rVV10": 0.0}}, {"quantity": "reaction energy", "definition": "The energy of the path's end less that of the reactants apart. It's negative where the step releases energy. The product is the minimum in which this path ends, and may not be the lowest.", "eV": {"r²SCAN+rVV10": -3.08, "HSE06-D3(BJ)": -3.25, "rev-vdW-DF2": -3.09, "RPBE": -2.36, "ωB97M-V": -3.44}, "agreement": "The slab's 4 methods with dispersion agree on the sign, and span 0.36 eV, or 12% of r²SCAN+rVV10's value. RPBE, without dispersion, has the same sign as r²SCAN+rVV10.", "zero_point_term_to_add_eV": {"r²SCAN+rVV10": 0.03}}], "states": {"about": "All of these are r²SCAN+rVV10's, unless a key names another method. An atom's number is its place in the cell, and a bonded neighbour is any atom within about 1.3 times the sum of the covalent radii, which at a saddle can be a mere contact. Energies count from the surface before the step, with any arriving gas far away. Bader's charges are left out where their basins were doubtful, and on a slab with covalent bonds between like atoms, where their signs can mislead. Löwdin's are on another scale, and are too positive by the electrons that their orbitals miss, as their mean shows. Atoms' moments are Hirshfeld's. A slab's gap and edges are those of the whole thin slab at its k-points, surface states and underside included, so they aren't the material's own. Those points omit Γ, so they can overstate even the slab's gap, and serve only to compare states. Where a molecule has no bound empty level, its LUMO is a state of its box. The dipole is the whole cell's, and is positive where its positive end is on top.", "in_order": [{"state": "the surface before the step", "is": "a minimum", "bonded_neighbours_Å": {"Si23": "Si55 2.37, Si54 2.38, Si27 2.50", "Si24": "Si55 2.37, Si56 2.38, Si28 2.50"}, "loewdin_charges_e": {"Si23": 0.04, "Si24": 0.04, "mean of all atoms": 0.04}, "moments_muB": {"cell": 0.0, "Si24": -0.59, "Si23": 0.59}, "gap_eV": {"r²SCAN+rVV10": 1.2, "HSE06-D3(BJ)": 1.56}, "band_edges_from_the_vacuum_eV": {"r²SCAN+rVV10": {"highest_filled": -5.09, "lowest_empty": -3.89}, "HSE06-D3(BJ)": {"highest_filled": -5.27, "lowest_empty": -3.71}}, "dipole_e_Å": 0.45}, {"state": "the arriving gas", "is": "a molecule of GaCl₃", "lengths_Å": {"Ga295–Cl296": 2.1}, "bonded_neighbours_Å": {"Ga295": "Cl296 2.10, Cl297 2.10, Cl298 2.10", "Cl296": "Ga295 2.10"}, "loewdin_charges_e": {"Ga295": 0.85, "Cl296": -0.21, "mean of all atoms": 0.05}, "homo_lumo_gap_eV": {"r²SCAN+rVV10": 5.66, "HSE06-D3(BJ)": 6.6}}, {"state": "the path's start", "is": "no minimum, but the point from which DFT's free relaxation began, as the potential's search placed it", "energy_eV": 0.0, "lengths_Å": {"Ga295–Si24": 4.27, "Cl296–Si23": 4.8, "Ga295–Cl296": 2.11}}, {"state": "the path's end", "is": "a minimum", "energy_eV": -3.08, "lengths_Å": {"Ga295–Si24": 2.38, "Cl296–Si23": 2.12, "Ga295–Cl296": 2.91}, "bonded_neighbours_Å": {"Si23": "Cl296 2.12, Si55 2.37, Si54 2.40, Si27 2.51", "Si24": "Ga295 2.38, Si55 2.39, Si56 2.41, Si28 2.50", "Ga295": "Cl297 2.15, Cl298 2.16, Si24 2.38", "Cl296": "Si23 2.12"}, "loewdin_charges_e": {"Si23": 0.35, "Si24": -0.02, "Ga295": 0.53, "Cl296": -0.17, "mean of all atoms": 0.04}, "gap_eV": {"r²SCAN+rVV10": 1.42, "HSE06-D3(BJ)": 1.85}, "dipole_e_Å": -0.13}]}, "structures": {"about": "Positions in Å of the reacting groups and the atoms that hold them, with the vacuum along +z. The slab is periodic in its plane, so two bonded atoms may be printed a cell apart. The minima and saddles are r²SCAN+rVV10's.", "the path's start": "Si23 7.78 10.74 13.32; Si24 11.55 10.52 14.09; Si27 7.75 13.21 13.54; Si28 11.47 13.08 13.63; Si54 5.75 9.85 12.52; Si55 9.78 9.79 12.61; Si56 13.39 9.89 12.61; Ga295 10.85 9.18 18.08; Cl296 8.93 8.56 17.45; Cl297 12.40 7.76 18.23; Cl298 11.08 11.07 18.98", "the path's end": "Si23 7.75 10.65 13.66; Si24 11.47 10.66 13.71; Si27 7.76 13.15 13.57; Si28 11.46 13.16 13.55; Si54 5.76 9.86 12.58; Si55 9.62 9.86 12.44; Si56 13.45 9.87 12.59; Ga295 10.92 10.10 15.95; Cl296 8.04 9.89 15.62; Cl297 11.05 8.17 16.88; Cl298 10.69 11.74 17.34"}, "run_times": ["relaxations with the learned potential PET-MAD and D3(BJ) (294 atoms): 71 s on 8 vCPUs (AMD EPYC).", "r²SCAN+rVV10 relaxation in our DFT code, with the learned potential PET-MAD choosing the steps, 5 runs (294 atoms): 147 to 1,146 s each on 16 vCPUs (AMD EPYC, Intel Xeon).", "a run of our DFT code that needed more memory, 7 runs (294 to 298 atoms): 165 to 494 s each on 16 vCPUs (AMD EPYC, Intel Xeon).", "r²SCAN+rVV10 single point in our DFT code, with a search for lower electronic states, 7 runs (294 to 298 atoms): 282 to 699 s each on 32 vCPUs (AMD EPYC).", "search for the step's paths with the learned potential PET-MAD and D3(BJ) (298 atoms): 1,603 s on 16 vCPUs (AMD EPYC).", "r²SCAN+rVV10 relaxation of a molecule in our DFT code, with the learned potential PET-MAD choosing the steps (4 atoms): 15 s on 8 vCPUs (AMD EPYC).", "r²SCAN+rVV10 single point of a molecule in our DFT code, with a search for lower electronic states (4 atoms): 17 s on 8 vCPUs (AMD EPYC).", "r²SCAN+rVV10 search for saddles and their ends in our DFT code, with the learned potential PET-MAD choosing the steps (298 atoms): 1,577 s on 32 vCPUs (Intel Xeon).", "rev-vdW-DF2 single point of a molecule in our DFT code, with a search for lower electronic states (4 atoms): 13 s on 8 vCPUs (AMD EPYC).", "RPBE single point of a molecule in our DFT code, with a search for lower electronic states (4 atoms): 8 s on 8 vCPUs (AMD EPYC).", "HSE06-D3(BJ) single point of a molecule in our DFT code, with a search for lower electronic states (4 atoms): 15 s on 8 vCPUs (AMD EPYC).", "ωB97M-V single point of a molecule in our DFT code, with a search for lower electronic states (4 atoms): 29 s on 8 vCPUs (AMD EPYC).", "rev-vdW-DF2 single point in our DFT code, with a search for lower electronic states, 2 runs (294 to 298 atoms): 174 to 193 s each on 32 vCPUs (AMD EPYC).", "RPBE single point in our DFT code, with a search for lower electronic states, 2 runs (294 to 298 atoms): 216 to 296 s each on 16 vCPUs (AMD EPYC).", "HSE06-D3(BJ) single point in our DFT code, with a search for lower electronic states, 2 runs (294 to 298 atoms): 45 to 47 s each on one H200.", "ωB97M-V single point in our DFT code, with a search for lower electronic states, 2 runs (294 to 298 atoms): 217 to 289 s each on one H200.", "r²SCAN+rVV10 force constants by finite differences in our DFT code, 2 runs (294 to 298 atoms): 3,506 to 4,461 s each on 16 vCPUs (AMD EPYC, Intel Xeon).", "r²SCAN+rVV10 force constants by finite differences in our DFT code (4 atoms): 50 s on 8 vCPUs (AMD EPYC)."]}